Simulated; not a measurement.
{"material": "amorphous SiO₂/largely crystalline HfO₂ with an oxide layer of 75% Tc and 25% Ge", "family": "dipole layers between amorphous silica and largely crystalline hafnia", "design": {"dopant": "Ge", "codopant": "Tc", "share": 75}, "added_cations_1e14_per_cm2": {"Ge": 1.81, "Tc": 5.44}, "method": "Learned potentials made this structure. NEP89 quenched the two films, and PET-MAD relaxed them, and then, with every mass set to 25 u, melted the middle of the stack at 5000 K, held it at 3200 K for 4.5 ps, cooled it to 1400 K in 9 ps and then to 100 K, and relaxed it. r²SCAN at 500 eV (PAW, Γ point, dipole correction) then relaxed it for up to 12 steps, towards 0.12 eV/Å. Atoms tagged 0 stayed where the potentials put them, and those tagged 2 moved as one body. The undoped stacks' and crystalline oxides' values were calculated beforehand in the DFT code, with the same PAW files. A threshold shift is the vacuum step of a blank, which is the same stack with a layer of HfO₂, less this stack's. In trials with Tc alone, no chain of bonds joined the silica to the hafnia in 8 of 11 cells. The shift of such a cell is that of two separate faces with the oxide between them, and not of a bonded gate stack.", "check_against_measurements": "This method missed its check: for six elements, differences between mean shifts were 0.32 V off, where 0.25 was allowed and predicting no change gives 0.44. That supports a large change's direction, and not its size. The other quantities are unchecked. No measured shift was compared for Ge. No measured shift was compared for Tc.", "limits": "There is no silicon channel, gate metal or fixed charge, and the layer was put at the interface by hand. The potentials have no explicit long-range electrostatics. PET-MAD's energies favour large dipoles more than r²SCAN's do, so it probably exaggerates differences between layers. The slab's free faces can set its gap. The melt's height is fixed by an assumed volume for each oxide, which the added thickness mostly repeats.", "note": "This is one small glass. Its step scatters from glass to glass by 0.6 to 1.2 V, depending on the layer, so only the mean of many is a prediction. A state's shares are as the DFT code divides it among the atoms, and another division would give other shares.", "zero_of_the_shifts": "The blank only adds HfO₂ to HfO₂, which should shift nothing, yet its vacuum step lies 0.26 ± 0.05 V from that of the stack with no layer, for an unknown cause. So the zero of these shifts is unsure by about that much, and those from the blank were mostly more negative than the measured ones.", "r2SCAN": {"vacuum_step_hafnia_less_silica_eV": -1.04, "slab_gap_eV": 1.669, "highest_filled_state_shares": {"Si": 0.0, "O": 0.94, "Hf": 0.05, "Ge": 0.0, "Tc": 0.0}, "lowest_empty_state_shares": {"Si": 0.0, "O": 0.49, "Hf": 0.01, "Ge": 0.01, "Tc": 0.48}, "threshold_shift_V": -1.052, "largest_force_left_eV_per_angstrom": 0.097, "dopants": {"Ge": {"effective_coordination_number": 4.39, "oxygen_bond_angstrom": 1.774, "share_of_its_oxygens_on_Si": 0.22, "share_of_its_oxygens_on_Hf": 0.44}, "Tc": {"effective_coordination_number": 3.9, "oxygen_bond_angstrom": 1.71, "share_of_its_oxygens_on_Si": 0.0, "share_of_its_oxygens_on_Hf": 0.42}}, "Si_O_Si_bridges": 47, "oxygens_on_one_Si": 2, "O_O_bonds": 0}, "structure_from_the_learned_potentials": {"cell_angstrom": [10.5, 10.5, 32.0], "elements": "Si O Si Si Si O O O O Si O O Si O O O O O Si O O Si O O Si Si O Si O Si O O O O Si O O Si O Si O O O Si Si O Si Si Si O Si O O O Si O O O O O O O O Si O O O O O Si O O O Hf Hf Hf Hf Hf Hf O Hf O Hf O O O O O Hf Hf O O O O Hf O O O Hf O O O O O Hf O O O O Hf Hf Hf Hf O O O O O O O O Hf O Hf O O O Hf O O O O Hf O O O O Hf O Hf O O Hf O O O O O O O O Ge O Tc O O O O Ge O O O Tc O O O Tc O O O O Tc Tc O O Tc O", "tags": "111101100011101111100011001001100010010001111001001111000110010000110111121221211111212122211222211112121211212212112211112112211122112222221222111111111111111111111111111111111", "positions_angstrom": [[9.611, 8.813, 12.162], [8.797, 10.206, 12.266], [6.212, 7.469, 11.998], [2.301, 7.272, 9.692], [8.864, 7.868, 6.605], [10.154, 2.034, 12.098], [1.527, 6.062, 10.447], [5.533, 2.681, 6.942], [7.373, 4.471, 6.302], [2.384, 2.802, 9.158], [3.256, 9.428, 13.003], [9.227, 3.828, 10.542], [4.732, 4.872, 11.9], [10.433, 10.126, 8.833], [4.606, 10.086, 10.757], [8.732, 1.146, 10.059], [9.21, 8.118, 10.712], [3.225, 1.665, 9.932], [8.038, 7.487, 9.728], [9.747, 3.645, 5.654], [7.304, 3.575, 8.747], [9.928, 2.061, 6.034], [4.99, 6.43, 12.286], [0.678, 9.204, 12.25], [4.35, 5.27, 9.062], [6.373, 3.944, 7.453], [2.605, 8.412, 10.764], [0.784, 9.171, 7.821], [3.167, 4.187, 8.943], [1.8, 5.58, 11.985], [0.596, 4.538, 12.302], [6.188, 0.344, 5.924], [8.029, 0.079, 7.769], [1.421, 7.861, 8.507], [0.075, 3.374, 11.285], [2.064, 2.247, 7.695], [4.922, 0.519, 8.276], [5.954, 2.126, 12.108], [10.311, 8.581, 6.684], [8.949, 4.845, 6.435], [3.718, 6.763, 9.142], [1.937, 6.954, 12.867], [7.461, 6.7, 12.672], [8.524, 4.502, 9.287], [4.638, 0.898, 9.824], [1.906, 10.106, 7.138], [2.13, 1.106, 6.561], [8.809, 1.208, 11.686], [5.07, 1.144, 6.776], [5.334, 5.141, 7.794], [4.674, 9.971, 12.38], [5.802, 8.856, 12.742], [5.716, 1.904, 10.51], [8.012, 5.897, 9.854], [7.746, 10.481, 6.163], [3.649, 1.097, 5.978], [9.071, 6.394, 5.93], [5.198, 4.844, 10.355], [5.494, 3.616, 12.594], [9.815, 1.931, 7.663], [0.899, 1.515, 5.563], [5.12, 0.952, 12.909], [9.45, 4.824, 7.992], [9.256, 0.728, 8.602], [8.181, 7.773, 8.09], [7.981, 8.925, 5.724], [3.14, 4.675, 12.085], [7.542, 1.968, 12.348], [8.751, 1.072, 5.446], [2.121, 8.497, 12.3], [6.613, 7.869, 10.453], [1.111, 3.055, 10.099], [4.548, 8.534, 19.504], [7.061, 9.02, 26.125], [4.57, 4.204, 18.987], [8.811, 6.436, 25.026], [5.309, 1.184, 25.023], [3.668, 4.715, 22.358], [5.309, 6.434, 25.027], [2.303, 9.69, 18.395], [7.181, 4.398, 22.418], [5.426, 5.422, 17.314], [1.721, 2.281, 20.93], [4.1, 7.65, 16.336], [1.808, 10.315, 26.494], [0.5, 0.728, 20.694], [0.064, 5.028, 24.546], [5.549, 5.53, 20.029], [0.06, 9.023, 26.125], [1.809, 6.434, 25.03], [0.056, 10.277, 24.541], [5.629, 2.587, 18.983], [8.766, 6.214, 22.899], [3.558, 10.272, 24.539], [0.06, 3.771, 26.127], [7.061, 2.298, 24.735], [1.807, 2.621, 26.551], [1.72, 2.202, 18.72], [3.612, 10.366, 22.501], [8.775, 7.478, 18.911], [8.727, 0.294, 22.687], [8.811, 7.872, 26.552], [5.303, 3.662, 22.524], [5.309, 10.313, 26.496], [6.848, 10.077, 22.321], [0.061, 7.553, 24.735], [7.19, 8.174, 21.396], [0.116, 5.958, 20.989], [8.808, 10.314, 26.5], [5.307, 7.22, 21.119], [8.811, 1.185, 25.025], [3.56, 9.021, 26.124], [0.16, 10.249, 22.291], [1.81, 7.874, 26.554], [8.882, 3.595, 22.999], [0.009, 3.342, 20.743], [7.062, 10.271, 24.54], [3.559, 7.547, 24.738], [5.353, 0.872, 22.918], [1.176, 3.662, 16.358], [1.368, 7.349, 19.156], [8.966, 3.72, 19.554], [0.059, 2.305, 24.732], [0.025, 4.609, 22.526], [7.548, 2.904, 20.94], [7.061, 7.547, 24.736], [8.807, 5.063, 26.497], [1.581, 7.32, 21.373], [4.668, 0.31, 17.865], [8.786, 7.496, 16.002], [5.31, 2.621, 26.55], [3.556, 5.02, 24.544], [8.845, 7.067, 21.073], [1.691, 6.179, 22.984], [7.057, 5.021, 24.542], [3.559, 2.298, 24.736], [5.308, 5.062, 26.499], [3.558, 3.769, 26.127], [8.811, 2.622, 26.553], [1.807, 1.186, 25.022], [3.382, 6.473, 21.102], [5.31, 7.872, 26.55], [7.06, 3.769, 26.125], [1.81, 5.064, 26.506], [5.397, 6.188, 22.822], [1.853, 3.642, 22.527], [8.365, 1.993, 18.745], [0.042, 4.933, 18.52], [0.983, 6.641, 16.515], [3.323, 3.665, 20.472], [6.535, 6.894, 15.093], [8.22, 6.903, 14.257], [3.444, 0.622, 20.496], [3.791, 10.043, 19.059], [2.108, 1.071, 16.148], [7.077, 9.174, 17.462], [4.947, 8.937, 22.224], [10.224, 8.487, 21.432], [6.94, 1.75, 19.749], [8.304, 4.391, 17.462], [9.421, 7.974, 13.553], [1.876, 1.068, 22.824], [8.222, 3.93, 15.786], [6.622, 3.604, 15.421], [9.761, 9.671, 17.482], [9.107, 2.542, 15.528], [5.032, 6.327, 15.887], [6.584, 0.22, 20.434], [4.098, 5.362, 14.885], [8.08, 5.234, 20.584], [8.802, 5.244, 14.663], [8.601, 8.469, 17.467], [2.182, 2.482, 17.049], [2.056, 9.054, 22.244], [2.86, 5.295, 18.132], [1.292, 6.026, 18.038], [3.804, 3.09, 17.099]]}, "structure_after_r2SCAN": {"cell_angstrom": [10.5, 10.5, 32.0], "elements": "Si O Si Si Si O O O O Si O O Si O O O O O Si O O Si O O Si Si O Si O Si O O O O Si O O Si O Si O O O Si Si O Si Si Si O Si O O O Si O O O O O O O O Si O O O O O Si O O O Hf Hf Hf Hf Hf Hf O Hf O Hf O O O O O Hf Hf O O O O Hf O O O Hf O O O O O Hf O O O O Hf Hf Hf Hf O O O O O O O O Hf O Hf O O O Hf O O O O Hf O O O O Hf O Hf O O Hf O O O O O O O O Ge O Tc O O O O Ge O O O Tc O O O Tc O O O O Tc Tc O O Tc O", "tags": "111101100011101111100011001001100010010001111001001111000110010000110111121221211111212122211222211112121211212212112211112112211122112222221222111111111111111111111111111111111", "positions_angstrom": [[9.667, 8.89, 12.072], [8.796, 10.242, 12.22], [6.257, 7.551, 11.994], [2.312, 7.283, 9.686], [8.864, 7.868, 6.605], [10.149, 2.069, 12.094], [1.524, 6.094, 10.456], [5.533, 2.681, 6.942], [7.373, 4.471, 6.302], [2.384, 2.802, 9.158], [3.257, 9.484, 12.988], [9.242, 3.872, 10.542], [4.754, 4.93, 11.911], [10.433, 10.126, 8.833], [4.629, 10.117, 10.757], [8.732, 1.186, 10.043], [9.24, 8.144, 10.664], [3.217, 1.662, 9.932], [8.047, 7.503, 9.718], [9.747, 3.645, 5.654], [7.304, 3.575, 8.747], [9.928, 2.061, 6.034], [5.078, 6.472, 12.292], [0.723, 9.321, 12.097], [4.35, 5.27, 9.062], [6.373, 3.944, 7.453], [2.673, 8.413, 10.751], [0.784, 9.171, 7.821], [3.167, 4.187, 8.943], [1.795, 5.639, 12.0], [0.617, 4.564, 12.306], [6.188, 0.344, 5.924], [8.029, 0.079, 7.769], [1.421, 7.861, 8.507], [0.086, 3.406, 11.285], [2.064, 2.247, 7.695], [4.922, 0.519, 8.276], [5.949, 2.173, 12.097], [10.311, 8.581, 6.684], [8.949, 4.845, 6.435], [3.718, 6.763, 9.142], [1.899, 7.037, 12.852], [7.545, 6.862, 12.676], [8.516, 4.519, 9.286], [4.642, 0.921, 9.818], [1.906, 10.106, 7.138], [2.13, 1.106, 6.561], [8.805, 1.254, 11.667], [5.07, 1.144, 6.776], [5.334, 5.141, 7.794], [4.678, 10.024, 12.378], [5.81, 8.92, 12.744], [5.701, 1.948, 10.501], [7.987, 5.912, 9.855], [7.746, 10.481, 6.163], [3.649, 1.097, 5.978], [9.071, 6.394, 5.93], [5.192, 4.869, 10.362], [5.496, 3.659, 12.596], [9.815, 1.931, 7.663], [0.899, 1.515, 5.563], [5.115, 1.007, 12.902], [9.45, 4.824, 7.992], [9.256, 0.728, 8.602], [8.181, 7.773, 8.09], [7.981, 8.925, 5.724], [3.162, 4.78, 12.126], [7.538, 2.01, 12.33], [8.751, 1.072, 5.446], [2.131, 8.563, 12.259], [6.638, 7.93, 10.445], [1.117, 3.068, 10.102], [4.727, 8.742, 19.344], [7.314, 9.156, 25.999], [4.805, 4.4, 18.871], [9.064, 6.572, 24.9], [5.562, 1.321, 24.897], [3.915, 4.888, 22.23], [5.562, 6.57, 24.901], [2.512, 9.95, 18.177], [7.422, 4.597, 22.286], [5.62, 5.712, 17.24], [1.954, 2.468, 20.781], [4.267, 7.983, 16.362], [2.061, 10.451, 26.368], [0.744, 0.912, 20.557], [0.317, 5.164, 24.42], [5.791, 5.694, 19.924], [0.313, 9.159, 26.0], [2.062, 6.571, 24.904], [0.309, 10.413, 24.415], [5.87, 2.787, 18.828], [9.005, 6.386, 22.773], [3.811, 10.408, 24.413], [0.313, 3.907, 26.001], [7.314, 2.434, 24.609], [2.06, 2.757, 26.425], [1.964, 2.414, 18.535], [3.855, 10.554, 22.378], [9.092, 7.802, 18.806], [8.977, 0.476, 22.575], [9.064, 8.008, 26.427], [5.542, 3.842, 22.407], [5.562, 10.449, 26.37], [7.102, 10.256, 22.186], [0.314, 7.689, 24.609], [7.434, 8.359, 21.264], [0.375, 6.158, 20.872], [9.061, 10.45, 26.374], [5.545, 7.41, 21.0], [9.064, 1.321, 24.899], [3.813, 9.157, 25.998], [0.411, 10.439, 22.17], [2.062, 8.011, 26.428], [9.13, 3.773, 22.824], [0.269, 3.56, 20.56], [7.315, 10.407, 24.414], [3.812, 7.683, 24.612], [5.603, 1.032, 22.79], [1.37, 3.953, 16.241], [1.615, 7.64, 19.081], [9.199, 3.945, 19.419], [0.312, 2.441, 24.606], [0.276, 4.781, 22.392], [7.759, 3.141, 20.774], [7.314, 7.684, 24.61], [9.06, 5.199, 26.371], [1.833, 7.51, 21.289], [4.913, 0.534, 17.724], [8.941, 7.734, 15.936], [5.563, 2.757, 26.424], [3.809, 5.156, 24.418], [9.097, 7.267, 20.976], [1.952, 6.325, 22.86], [7.31, 5.158, 24.416], [3.812, 2.434, 24.61], [5.561, 5.198, 26.374], [3.811, 3.905, 26.001], [9.064, 2.758, 26.427], [2.06, 1.323, 24.896], [3.625, 6.664, 20.981], [5.563, 8.008, 26.424], [7.313, 3.905, 25.999], [2.062, 5.2, 26.38], [5.661, 6.36, 22.679], [2.093, 3.8, 22.383], [8.625, 2.205, 18.616], [0.218, 5.282, 18.351], [1.29, 7.008, 16.428], [3.572, 3.844, 20.341], [6.658, 7.194, 15.061], [8.343, 7.104, 14.233], [3.678, 0.795, 20.336], [3.994, 10.25, 18.874], [2.357, 1.4, 15.911], [7.28, 9.434, 17.442], [5.174, 9.122, 22.058], [10.475, 8.673, 21.347], [7.187, 1.959, 19.599], [8.426, 4.6, 17.376], [9.577, 8.075, 13.482], [2.127, 1.245, 22.691], [8.344, 4.108, 15.714], [6.745, 3.8, 15.336], [9.941, 9.993, 17.281], [9.243, 2.734, 15.444], [5.162, 6.653, 15.867], [6.864, 0.432, 20.313], [4.202, 5.708, 14.873], [8.338, 5.461, 20.442], [8.925, 5.443, 14.631], [8.814, 8.766, 17.374], [2.407, 2.767, 16.875], [2.303, 9.236, 22.156], [3.05, 5.55, 18.066], [1.518, 6.34, 17.943], [4.024, 3.391, 16.959]]}, "run_times": ["melt and quench of 2 cells with the learned potential PET-MAD, 64 runs (177 atoms): 2,318 to 9,558 s each on 4 vCPUs (AMD EPYC, Intel Xeon).", "r²SCAN relaxation, 124 runs (177 atoms): 171 to 2,116 s each on 16 vCPUs (AMD EPYC, Intel Xeon).", "HSE06 single point, 3 runs (177 atoms): 938 to 993 s each on 16 vCPUs (AMD EPYC)."]}